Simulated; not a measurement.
{"formula": "Zr2Ni2GaBi", "space_group": "I-42d", "property": "refractive index and optical absorption", "method": {"name": "r²SCAN with spin–orbit coupling, by independent particles, with the shift that would give HSE06's gap without the coupling, and without excitons, local fields or phonons", "program": "dft", "known_error": "In our tests it missed 15 measured gaps of compounds of Tl, Pb or Bi by 0.4 eV on average, mostly too low, and eight refractive indices were 4% too high."}, "notes": ["Each transition is smeared by 0.1 eV, which limits how well an onset is placed.", "The onsets share the error of HSE06's gap. In our tests on eight compounds of Cr, Fe, Co or Ni without moments, HSE06's gap was always wider than the measured one, by 0.5 to 2.3 eV, about as much as it lay above plain r²SCAN's.", "The remaining notes are on the crystal's structure and ground state.", "In an intermetallic compound, boride, carbide or silicide of a transition metal, the gap in r²SCAN can be too wide as well as too narrow."], "structure": {"cell": {"a": 6.074, "c": 12.105}, "sites": [["Zr", "8c", 0, 0, 0.2413], ["Ni", "8d", 0.2399, 0.25, 0.125], ["Ga", "4a", 0, 0, 0], ["Bi", "4b", 0, 0, 0.5]], "relaxed_in": "r²SCAN", "starting_structure": "a calculated one from the Open Quantum Materials Database"}, "values": {"refractive_index_at_long_wavelengths": 4.62, "electronic_permittivity": 21.3, "refractive_index_at_589_nm": 4.62, "refractive_index_at_589_nm_by_polarisation": {"across c": 4.53, "along c": 4.8}, "birefringence_at_long_wavelengths": 0.008, "birefringence_at_589_nm": 0.263, "abbe_number": null, "onset_of_direct_absorption_at_1_per_μm_eV": 0.87, "onset_above_band_gap_eV": 0.28, "onset_of_direct_absorption_at_10_per_μm_eV": 1.29, "direct_absorption_at_589_nm_per_μm": 45, "efficiency_of_an_ideal_solar_cell_0.5_μm_thick_by_direct_absorption_percent": 15.4}, "ground_state": {"method": "r²SCAN", "program": "dft", "energy_above_hull_meV_per_atom": 0, "magnetic_order": "none"}, "notes_on_the_results": {"notes": ["Every transition is moved down by 0.03 eV, which without the coupling would make the least direct gap 0.59 eV, as in HSE06. The coupling narrows r²SCAN's least direct gap by 0.01 eV, to 0.62 eV, which the shift makes 0.58 eV. It narrows r²SCAN's band gap by 0.01 eV, and the same change turns the 0.59 eV in HSE06 into 0.58 eV.", "The polarisations' onsets lie close together: their spread, from where one reaches 1 per μm to where all do, is 0.02 eV.", "Up to 8 eV, the mean ε₂, smoothed, has a peak of 25 at 3.2 eV.", "Light of 589 nm lies above the direct gap, so the index there is the real part of a complex one, which we haven't tested and which can change fast with the wavelength. The mean index doesn't rise from 656 nm to 486, where it is 4.87 and 4.56, so it has no Abbe number.", "Sunlight (AM1.5G) offers 63.1 mA/cm² above the band gap of 0.58 eV, of which a film 500 nm thick on a mirror, with no reflection at its front, absorbs 53.4. With only the radiative loss of a perfect absorber with that gap, a film's efficiency would be 15.4%.", "Without the coupling, by the same functional and shift, absorption would reach 1 per μm at 0.89 eV, which is 0.30 eV above its band gap of 0.59 eV; at 589 nm the absorption would be 46 per μm and the index 4.65; a film's efficiency would be 15.4%."]}, "run_times": {"this_property": ["r²SCAN single point (12 atoms, 75 k-points): 14 s on 4 vCPUs (AMD EPYC).", "HSE06 single point with band energies (12 atoms, 75 k-points, bands at 6 k-points): 62 s on 16 vCPUs (AMD EPYC).", "r²SCAN+SOC single point with band energies (12 atoms, 75 k-points, with a search for the band edges over many further k-points): 26 s on 16 vCPUs (AMD EPYC).", "r²SCAN+SOC ground state and band symmetries (12 atoms, 4×4×4 k-mesh): 44 s on 16 vCPUs (AMD EPYC).", "r²SCAN+SOC single point with independent-particle optics (12 atoms, 245 k-points, 6,615-point k-mesh for the optics, 170 empty bands): 69 min on 32 vCPUs (AMD EPYC).", "r²SCAN single point with independent-particle optics (12 atoms, 245 k-points, 6,615-point k-mesh for the optics, 85 empty bands): 6.5 min on 16 vCPUs (AMD EPYC).", "r²SCAN single point with independent-particle optics (12 atoms, 147 k-points, 85 empty bands): 12 min on 4 vCPUs (AMD EPYC).", "Together these used 40 vCPU-hours."]}}